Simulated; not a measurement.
{"formula": "C2H14N2Nd2O16S4", "space_group": "P2_1/c", "property": "refractive index and optical absorption", "method": {"name": "r²SCAN+rVV10 by independent particles, moved to HSE06's gap, without excitons, local fields, phonons or spin–orbit coupling", "program": "our DFT code", "known_error": "We have no test with 4f electrons held in the core, and in our tests on 54 other crystals with direct gaps over 1.2 eV, it missed the refractive index measured below the gap by 3% on average."}, "notes": ["Local fields would lower the index and the absorption most for light polarised perpendicular to its layers. In our tests on four layered semiconductors, that index less the one within the layers was 0.2 to 0.6 too high, so a large birefringence may be half the real one, and a small one many times too small or of the wrong sign. The 4f electrons of Nd are held in the core, so every transition from or to them is missing, and the real crystal can absorb light below these onsets.", "The onsets share the error of HSE06's gap. In our tests on 19 crystals other than halides to which it gave over 6 eV, HSE06 missed the measured gap, mostly an edge of absorption, by 0.65 eV on average, and was usually too narrow.", "Coordinates of k are in the reciprocal axes of the conventional cell.", "The remaining notes are on the crystal's structure and ground state.", "Nd is calculated as trivalent, with its 4f electrons held in the core, so their moment and levels are left out. Its PAW file is pslibrary's, regenerated with an added f projector that was set by agreement with VASP.", "The gap in r²SCAN+rVV10 is usually too narrow, but the 4f levels that are left out, above all Pr's and Tb's, can really lie inside a wide gap, and make the real one narrower still."], "structure": {"cell": {"a": 9.023, "b": 6.913, "c": 13.046, "beta": 92.35}, "sites": [["N", "4e", 0.1348, 0.0446, 0.3964], ["H", "4e", 0.0643, 0.7002, 0.9761], ["H", "4e", 0.0584, 0.0451, 0.3348], ["H", "4e", 0.1003, 0.1214, 0.1498], ["H", "4e", 0.1541, 0.5211, 0.0533], ["H", "4e", 0.1627, 0.1885, 0.409], ["H", "4e", 0.1731, 0.0535, 0.0462], ["H", "4e", 0.2266, 0.532, 0.8755], ["Nd", "4e", 0.4337, 0.2261, 0.1783], ["C", "4e", 0.0743, 0.5449, 0.9894], ["S", "4e", 0.1806, 0.5548, 0.3185], ["S", "4e", 0.4576, 0.7096, 0.0828], ["O", "4e", 0.0506, 0.659, 0.2734], ["O", "4e", 0.1392, 0.0458, 0.9127], ["O", "4e", 0.1937, 0.1061, 0.1147], ["O", "4e", 0.2331, 0.0879, 0.7431], ["O", "4e", 0.3002, 0.6986, 0.3426], ["O", "4e", 0.4283, 0.2427, 0.4967], ["O", "4e", 0.4692, 0.0523, 0.3448], ["O", "4e", 0.4706, 0.6166, 0.6563]], "relaxed_in": "r²SCAN+rVV10", "starting_structure": "a measured one from the Crystallography Open Database"}, "values": {"refractive_index_at_long_wavelengths": 1.65, "electronic_permittivity": 2.72, "refractive_index_at_589_nm": 1.66, "refractive_index_at_589_nm_by_polarisation": {"at 17° from a": 1.63, "along b": 1.67, "at 15° from c": 1.7}, "birefringence_at_long_wavelengths": 0.066, "birefringence_at_589_nm": 0.07, "abbe_number": 62, "onset_of_direct_absorption_at_1_per_μm_eV": 6.45, "onset_above_band_gap_eV": 0.05, "onset_of_direct_absorption_at_10_per_μm_eV": 6.97, "direct_absorption_at_589_nm_per_μm": 0, "efficiency_of_an_ideal_solar_cell_0.5_μm_thick_by_direct_absorption_percent": 0.0}, "ground_state": {"method": "r²SCAN+rVV10", "program": "our DFT code", "energy_above_hull_meV_per_atom": 68, "magnetic_order_without_4f_moments": "none"}, "notes_on_the_results": {"notes": ["Every transition is moved up by 1.12 eV, which makes the least direct gap 6.45 eV, as in HSE06. The band gap in HSE06 is 6.40 eV, and without phonons nothing is absorbed between the two.", "The transition across r²SCAN+rVV10's least direct gap, at a point near k = (0, 0.44, 0), is weak: its Kane energy 2|p|²/m is 0.33 eV, as a mean over polarisations. Several states lie at each end, and the Kane energy is summed over those at one end. The first transition at that point whose mean Kane energy is 1 eV or more lies 1.13 eV higher.", "Some polarisation reaches 1 per μm at 6.45 eV, and at 6.86 eV all of them do, a spread of 0.41 eV. The first polarisation lies along b and the last at 19° from a, 90° apart.", "Up to 13 eV, the mean ε₂, smoothed by 0.1 eV, has peaks of 1.4 at 8.0 eV, 3.0 at 10.1 eV and 2.9 at 11.3 eV."]}, "run_times": {"this_property": ["Our DFT code, HSE06 single point with band energies (80 atoms, 8 k-points, bands at 5 k-points): 9.3 min on 32 vCPUs (Intel Xeon).", "Our DFT code, r²SCAN+rVV10 single point with independent-particle optics (80 atoms, 24 k-points, 12-point k-mesh for the optics, 389 bands, k·p interpolation between the k-points): 80 s on 16 vCPUs (AMD EPYC).", "Our DFT code, r²SCAN+rVV10 single point with independent-particle optics (80 atoms, 24 k-points, 1 k-point for the optics, 151 empty bands): 51 s on 16 vCPUs (AMD EPYC).", "Together these used 5.5 vCPU-hours."]}}